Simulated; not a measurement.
{"formula": "YSc2Ir", "space_group": "Pnma", "property": "orbital make-up of the electronic states", "method": {"name": "r²SCAN, with Löwdin's projections of the states", "program": "our DFT code", "known_error": "In our tests on 61 crystals, our DFT code and VASP agreed within 0.05 eV on a centre and 1 point on a share nine times in ten, but another choice of orbitals often changes a share by 10 to 60% of itself, and typically moves a centre by 0.1 eV, or by 0.3 for an early metal's d and 0.7 for a metal's p."}, "notes": ["Our DFT code projects the states on free atoms' orbitals, made orthogonal by Löwdin's method, and our own script averages over energy, so counts and shares are approximate.", "A shell's centre is the mean energy of the middle 80% of its filled states, over all its element's atoms, and its marks are the means around their 10% and 90% points. Its count includes its share of the bonds, so a formally empty shell has one too.", "Energies are from the Fermi level, and states are counted down to −12 eV, or −17 for Y 4d and Sc 3d. A shell may have gaps between its marks, so its centre is a mean and needn't be a level. Weight in a distant band can pull a mark far out, and the centre too.", "Densities of states are of both spins, and are converged to about 5%, except beside narrow peaks and in dips. Those at the Fermi level are averaged over about 0.1 eV, so beside a steep edge they take in its tail.", "The rest of the states lies in shells that aren't named, such as most elements' outer s, or in no orbital, as between the atoms. Most metals' empty p shells aren't projected on, so their neighbours' counts and shares take in part of that weight.", "The d shells of Y and Sc are wide enough to take in part of the neighbours' states, so their weight in the filled states and at the Fermi level can be too high.", "These states are calculated without spin–orbit coupling, which would split Ir 5d."], "caution": "The crystal's structure or ground state is in some doubt; see the notes after the results.", "values": {"filled_shells": {"Y 4d": {"electrons_per_atom": 2.2, "centre_eV": -1.78, "lower_mark_eV": -3.8, "upper_mark_eV": -0.2}, "Sc 3d": {"electrons_per_atom": 1.7, "centre_eV": -1.71, "lower_mark_eV": -3.6, "upper_mark_eV": -0.2}, "Ir 5d": {"electrons_per_atom": 8.1, "centre_eV": -3.05, "lower_mark_eV": -3.6, "upper_mark_eV": -2.3}}, "states_at_the_fermi_level_per_eV_per_atom": 0.94, "mean_states_per_eV_per_atom_in_ranges_from_the_fermi_level": {"−1.5 to 0 eV": 0.65, "−0.3 to 0 eV": 1.07, "0 to 0.3 eV": 1.0, "0 to 1.5 eV": 1.26}, "shares_at_the_fermi_level_percent": {"Sc 3d": 52, "Y 4d": 26, "Ir 5d": 5, "the rest": 18}, "states_at_the_fermi_level_per_eV_per_atom_of_its_element": {"Y 4d": 0.96, "Sc 3d": 0.97, "Ir 5d": 0.18}}, "structure": {"cell": {"a": 7.091, "b": 8.65, "c": 6.057}, "sites": [["Y", "4c", 0.0329, 0.25, 0.1189], ["Sc", "8d", 0.1715, 0.0623, 0.6627], ["Ir", "4c", 0.3839, 0.25, 0.9318]], "relaxed_in": "r²SCAN", "starting_structure": "a calculated one from the Alexandria database"}, "ground_state": {"method": "r²SCAN", "program": "our DFT code", "energy_above_hull_meV_per_atom": 48, "magnetic_order": "ferromagnetic", "kind_of_order_is_decided_in_this_method": false}, "notes_on_the_results": {"notes": ["Within 1.5 eV of the Fermi level the density of states, per eV and atom and averaged over about 0.1 eV, is highest (1.76) at +0.90 eV. It stays above half of that from −0.38 to +1.43 eV. Within 1.5 eV of the Fermi level it is lowest (0.31) at −1.10 eV.", "The remaining notes are on the crystal's structure and ground state.", "DFT often gives a metal weak moments that the real one lacks, so this one's may not be real."]}, "run_times": {"this_property": ["Our DFT code, r²SCAN single point with density of states (16 atoms, 120 k-points, 880-point k-mesh for the density of states, spin-polarised): 84 s on 16 vCPUs (AMD EPYC)."]}}